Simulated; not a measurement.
{"formula": "HoCoO3", "space_group": "Pnma", "property": "relaxed structure and ground state", "method": {"name": "PBE+D3", "program": "our DFT code", "in_general": "The crystal is relaxed with density functional theory in our DFT code, a plane-wave PAW code, using PBE+D3, with spin. That is PBE, a GGA functional, with the D3(BJ) correction for dispersion forces. DFT starts from a learned potential's guess (PET-MAD or PET-OMat) where that lies near the starting structure, and from the starting structure too where the guess goes far. A few collinear magnetic orders are tried wherever a moment survives, and the relaxation keeps the starting symmetry unless such an order lowers it. All this is at 0 K, for perfectly ordered crystals, without zero-point energy, spin–orbit coupling or a Hubbard U.", "caveats": ["Holding 4f in the core can leave false steps in formation energy against La and Lu, which keep it in the valence. We haven't measured them in PBE+D3. A frozen 4f shell overstates the lanthanides' contraction. In our r²SCAN tests against measured cells, insulators' volumes were typically 2% too large with Pr or Nd and 1 to 2% too small with Dy to Tm, against 0.5% too large with Y, La or Lu.", "Our PAW files hold the 4f electrons of Ho in the core, as those of a trivalent ion, so its 4f moments and levels are left out unless a method treats that shell by name."]}, "notes": ["Ho is calculated as trivalent, with its 4f electrons held in the core, so their moment and levels are left out. Its PAW file is pslibrary's, regenerated by Quantum ESPRESSO 7.5's atomic code with an added f projector that was set by agreement with VASP.", "Holding 4f in the core can leave false steps in formation energy against La and Lu, which keep it in the valence. We haven't measured them in PBE+D3. A frozen 4f shell overstates the lanthanides' contraction. In our r²SCAN tests against measured cells, insulators' volumes were typically 2% too large with Pr or Nd and 1 to 2% too small with Dy to Tm, against 0.5% too large with Y, La or Lu."], "values": {"volume_Å3_per_atom": 10.19, "density_g_per_cm3": 8.86, "formation_energy_eV_per_atom": -2.387, "band_gap_eV": 0.39, "least_direct_gap_eV": 0.39, "magnetic_order_without_4f_moments": "none"}, "structure": {"cell": {"a": 5.466, "b": 7.33, "c": 5.085}, "sites": [["Ho", "4c", 0.0774, 0.25, 0.4771], ["Co", "4a", 0, 0, 0], ["O", "4c", 0.4709, 0.25, 0.6043], ["O", "8d", 0.1971, 0.5512, 0.689]], "relaxed_in": "PBE+D3", "starting_structure": "a measured one from the Crystallography Open Database", "before_relaxation": {"space_group": "Pnma", "cell": {"a": 5.416, "b": 7.375, "c": 5.144}, "sites": [["Ho", "4c", 0.068, 0.25, 0.482], ["Co", "4a", 0, 0, 0], ["O", "4c", 0.4747, 0.25, 0.5957], ["O", "8d", 0.1999, 0.5485, 0.6952]]}}, "measured": ["Measured at an unlisted temperature: a = 5.416 Å, b = 7.375 Å and c = 5.144 Å (Alonso et al., Journal of Materials Chemistry 16, 1555, 2006; COD 7221402). The relaxed volume is 0.8% smaller. In the measured cell, the relaxed fractional coordinates put every atom within 0.06 Å of its measured place."], "notes_on_the_results": {"notes": ["Relaxed HoCoO₃: space group Pnma, 20 atoms in the primitive cell, 10.19 Å³ per atom, 8.86 g/cm³", "Neighbours: Ho has 8 O at 2.21 to 2.54 Å [1 more O at 3.01 Å]. Co has 6 O (2 at 1.91 and 4 at 1.95 Å) [CoO₆ octahedron]. O1 has 2 Co at 1.91 Å (146° apart) and 2 Ho at 2.21 and 2.25 Å. O2 has 2 Co at 1.95 Å (146° apart) and 3 Ho (1 at 2.26, 1 at 2.41 and 1 at 2.54 Å). The shortest Ho–Co distance is 2.95 Å, Ho–Ho 3.58 Å and Co–Co 3.66 Å.", "Formation energy: −2.387 eV per atom, from hcp Ho (space group P6_3/mmc), ferromagnetic hcp Co (space group P6_3/mmc) and O₂ molecules.", "Magnetism: no moments. No lower state came from starting with parallel or opposed spins. Ho's 4f moment is left out, since its 4f electrons are held in the core.", "Band gap (PBE+D3): 0.39 eV, direct, at Γ."]}, "run_times": {"this_calculation": ["Our DFT code, PBE+D3 single point, 9 runs (20 atoms): from 5 s (72 k-points, light settings) to 96 s (90 k-points, spin-polarised, light settings) on 4 vCPUs, summing to 4.8 min.", "Our DFT code, PBE+D3 single point, 4 runs (spin-polarised, light settings): from 62 s (20 atoms, 90 k-points) to 4.2 min (40 atoms, 48 k-points) on 16 vCPUs (AMD EPYC), summing to 8.5 min.", "Our DFT code, PBE+D3 relaxation (20 atoms, 96 k-points, 7 steps): 52 s on 4 vCPUs (AMD EPYC).", "Our DFT code, PBE+D3 relaxation, 2 runs (20 atoms, 180 k-points, spin-polarised): 1.7 min (9 steps) and 1.7 min (10 steps) on 16 vCPUs (AMD EPYC).", "Our DFT code, PBE+D3 single point with band energies (20 atoms, 120 k-points, bands at 138 k-points): 8 s on 16 vCPUs (AMD EPYC).", "Our DFT code, PBE+D3 single point with band energies (20 atoms, 120 k-points, bands at 4 k-points): 9 s on 4 vCPUs (AMD EPYC).", "s-dftd3, D3 dispersion energies at several volumes (20 atoms): 2 s on 4 vCPUs (Intel Xeon).", "Together these used 3.6 vCPU-hours."]}}